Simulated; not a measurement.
{"formula": "LaVI5O16", "space_group": "P2_1/c", "property": "relaxed structure and ground state", "method": {"name": "r²SCAN", "program": "dft", "spin_orbit_shift_from": {"band gap": "r²SCAN+SOC", "formation energy": "r²SCAN+SOC"}, "in_general": "The crystal is relaxed with density functional theory in a plane-wave PAW code, using r²SCAN, a meta-GGA functional, with spin. DFT starts from a learned potential's guess (PET-MAD or PET-OMat) where that lies near the starting structure, and from the starting structure too where the guess goes far. A few collinear magnetic orders are tried wherever a moment survives, and the relaxation keeps the starting symmetry unless such an order lowers it. All this is at 0 K, for perfectly ordered crystals, without zero-point energy, spin–orbit coupling, a Hubbard U or long-range dispersion forces."}, "caution": "Some of these results are doubtful; see the notes after them.", "structure": {"cell": {"a": 7.521, "b": 18.117, "c": 12.679, "beta": 124.25}, "sites": [["La", "4e", 0.0128, 0.2343, 0.2591], ["V", "4e", 0.4965, 0.5009, 0.7688], ["I", "4e", 0.0238, 0.5052, 0.2424], ["I", "4e", 0.1272, 0.6296, 0.5519], ["I", "4e", 0.3176, 0.3254, 0.1004], ["I", "4e", 0.345, 0.6634, 0.0675], ["I", "4e", 0.4631, 0.1235, 0.065], ["O", "4e", 0.0004, 0.0945, 0.2038], ["O", "4e", 0.0511, 0.1763, 0.4525], ["O", "4e", 0.1004, 0.0511, 0.8786], ["O", "4e", 0.1752, 0.6598, 0.8957], ["O", "4e", 0.2044, 0.6977, 0.4786], ["O", "4e", 0.2142, 0.6819, 0.6938], ["O", "4e", 0.2544, 0.194, 0.978], ["O", "4e", 0.2685, 0.2204, 0.7082], ["O", "4e", 0.2876, 0.0774, 0.6296], ["O", "4e", 0.3082, 0.5227, 0.2967], ["O", "4e", 0.319, 0.5639, 0.0853], ["O", "4e", 0.3134, 0.5158, 0.7976], ["O", "4e", 0.3525, 0.0879, 0.1526], ["O", "4e", 0.347, 0.686, 0.3112], ["O", "4e", 0.3636, 0.5709, 0.6148], ["O", "4e", 0.3943, 0.1673, 0.41]], "relaxed_in": "r²SCAN", "starting_structure": "a measured one from the Crystallography Open Database", "before_relaxation": {"space_group": "P2_1/c", "cell": {"a": 7.562, "b": 18.102, "c": 12.624, "beta": 124.26}, "sites": [["La", "4e", 0.0119, 0.2338, 0.2602], ["V", "4e", 0.4961, 0.5013, 0.7682], ["I", "4e", 0.0297, 0.5051, 0.2408], ["I", "4e", 0.1288, 0.6293, 0.5518], ["I", "4e", 0.3129, 0.3264, 0.1024], ["I", "4e", 0.3457, 0.6629, 0.0658], ["I", "4e", 0.4579, 0.1247, 0.0631], ["O", "4e", 0.0091, 0.0928, 0.2105], ["O", "4e", 0.0487, 0.1763, 0.4525], ["O", "4e", 0.0943, 0.0515, 0.8741], ["O", "4e", 0.1725, 0.6612, 0.8931], ["O", "4e", 0.2021, 0.6964, 0.4763], ["O", "4e", 0.2177, 0.6822, 0.6935], ["O", "4e", 0.25, 0.1943, 0.9741], ["O", "4e", 0.267, 0.2214, 0.7094], ["O", "4e", 0.2819, 0.0786, 0.6346], ["O", "4e", 0.3116, 0.5223, 0.3], ["O", "4e", 0.318, 0.5646, 0.0859], ["O", "4e", 0.3306, 0.5186, 0.8061], ["O", "4e", 0.3479, 0.0881, 0.1507], ["O", "4e", 0.3518, 0.6863, 0.3128], ["O", "4e", 0.359, 0.57, 0.6107], ["O", "4e", 0.3959, 0.1667, 0.412]]}}, "values": {"volume_Å3_per_atom": 15.52, "density_g_per_cm3": 5.03, "formation_energy_eV_per_atom": -1.033, "cohesive_energy_eV_per_atom": 3.66, "band_gap_eV": 1.56, "least_direct_gap_eV": 1.57, "formation_energy_with_spin_orbit_eV_per_atom": -1.019, "band_gap_with_spin_orbit_eV": 1.55, "magnetic_order": "ferromagnetic", "net_spin_moment_μB_per_formula_unit": 1.0, "largest_atomic_spin_moment_μB": 0.7}, "measured": ["The calculation began from the structure of COD 7026263 (Sun et al., Dalton Transactions, 2010, doi:10.1039/c0dt00305k)."], "notes_on_the_results": {"notes": ["Relaxed LaVI₅O₁₆: space group P2_1/c, 92 atoms in the primitive cell, 15.52 Å³ per atom, 5.03 g/cm³", "Neighbours: La has 9 O at 2.48 to 2.68 Å. V has 6 O (1 at 1.63 and 5 at 1.96 to 2.10 Å) [VO₆ octahedron, uneven bonds, angles 76 to 103°]. I1 has 4 O (2 at 1.80, 1 at 1.87 and 1 at 2.32 Å) [IO₃ trigonal pyramid]. I2, I3 and I4 have 3 O at 1.80 to 1.84 Å [IO₃ trigonal pyramid]. I5 has 4 O (3 at 1.81 to 1.84 and 1 at 2.44 Å) [IO₃ trigonal pyramid]. O1, O2, O4, O5, O6, O7, O8, O14 and O16 have 1 I at 1.80 to 1.83 Å and 1 La at 2.48 to 2.68 Å. O3 has 1 I at 1.80 Å. O9, O11, O13 and O15 have 1 I at 1.83 to 1.84 Å and 1 V at 1.96 to 2.05 Å (I–O–V 119 to 131°). O10 has 2 I at 1.87 and 2.44 Å and 1 V at 2.10 Å. O12 has 1 V at 1.63 Å and 1 I at 2.32 Å (V–O–I 152°).", "DFT ends in this structure both from the starting structure and from a learned potential's guess.", "Formation energy: −1.033 eV per atom, from double hcp La (space group P6_3/mmc), bcc V (space group Im-3m), solid I₂ (space group Cmce) and O₂ molecules.", "Magnetism: undecided, since a doubled cell would be over our limit of 160 atoms, and so no order that alternates from cell to cell was tried. The results here are for the lowest order that was found without doubling the cell, which is ferromagnetic, with a net moment of 1.00 μB per formula unit (μ₀M = 0.033 T). There too, the lowest states are too close to rank with confidence. The moments within atomic spheres, whose radii are about 0.4 of each atom's shortest bond and so grow with it, are V 0.70, O12 −0.09 μB.", "This is the lowest state found from six collinear starts. On the structure relaxed from parallel spins, rougher runs with fewer k-points give the states these energies in meV per V, by the share of V–V pairs that are opposed: parallel, 0; none at 5.83 Å and all at 9.07 Å, 0.0; half at 5.83 Å and half at 9.07 Å, +0.1; all at 5.83 Å and all at 9.07 Å, +0.1. With the full k-points, and relaxed only where that promised a gain, the best other state lies within 0.1 meV per V of it. The list leaves out further states, from +0.1 up.", "Band gap (r²SCAN): 1.56 eV, indirect, from the zone-boundary point k = (0.5, 0, −0.5) to the zone-boundary point k = (0.5, 0, 0). At their nearest, the two edges' k-points lie 0.30 Å⁻¹ apart. Both edges belong to the majority spin. The least direct gap within one spin is 1.57 eV, at the zone-boundary point k = (0.5, 0, 0). Here k is in the reciprocal axes of the conventional cell.", "Band gap in r²SCAN, with spin–orbit coupling: 1.55 eV, against 1.56 eV without it.", "Spin moments in μB with the coupling (and without it, on the same k-mesh), started from the ground state's own along c: V 0.70 (0.70), net 1.00 (1.00) per formula unit. Orbital moments aren't counted.", "In r²SCAN the coupling raises the formation energy by 0.014 eV per atom, to −1.019."]}, "run_times": {"this_calculation": ["The learned potential PET-OMat, first guess at the structure, which DFT may not use (92 atoms): 17 s on 4 vCPUs (Intel Xeon).", "r²SCAN single point, 12 runs (92 atoms): from 21 s (6 k-points, light settings) to 4.6 min (24 k-points, spin-polarised) on 16 vCPUs, summing to 19 min.", "r²SCAN relaxation, 2 runs (92 atoms, 6 k-points, spin-polarised): 1.9 min (7 steps) and 6.0 min (10 steps) on 16 vCPUs (Intel Xeon).", "r²SCAN single point with band energies, 3 runs (92 atoms, 24 k-points, spin-polarised): from 3.6 min (bands at 30 k-points) to 7.8 min (bands at 31 k-points) on 16 vCPUs, summing to 16 min.", "r²SCAN+SOC single point with band energies (92 atoms, 6 k-points, bands at 19 k-points): 95 min on 16 vCPUs (AMD EPYC).", "Together these used 37 vCPU-hours."]}}